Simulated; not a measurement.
{"formula": "CuRu3O12", "space_group": "R3c", "property": "infrared spectrum", "method": {"name": "PBEsol+U (U = 7 eV on Cu and 3.5 eV on Ru), from the harmonic vibrations at Γ and the Born charges", "program": "dft", "known_error": "In our tests of r²SCAN on 200 measured infrared and Raman lines of 41 crystals, half of the frequencies were within 1.6% and nine in ten within 7%, soft ones worst, but no intensity was compared with a measurement; none of those tests was on a magnet or was in PBEsol+U."}, "notes": ["By symmetry, the optical modes are 15A1 + 31E, seen in both Raman and infrared spectra; and 16A2, seen in neither.", "Only a few kinds of bond are examined in naming a mode's motion, so it may also stretch others.", "The lines are at their harmonic, transverse frequencies. Stability away from Γ wasn't calculated. Intensities are areas, averaged over directions and for a mole of the formula as it's written. A relative one has the largest as 100, and is null where symmetry forbids the line. Brackets give the direction of the field that is absorbed. Only the main shares of the kinetic energy are given.", "The remaining notes are on the crystal's structure and ground state.", "r²SCAN binds monovalent Cu in oxides too weakly against divalent Cu and the metal, by about 0.1 eV for each Cu atom in our test against measurement. So it makes Cu₂O unstable against CuO and Cu, though the real one is stable.", "r²SCAN can choose the wrong magnetic order, or give one to a crystal that really has none."], "caution": "Some of these results are doubtful; see the notes after them.", "values": {"infrared_active_lines": 46, "strongest_line_cm-1": null}, "structure": {"cell": {"a": 8.558, "c": 27.471}, "sites": [["Cu", "6a", 0, 0, 0], ["Ru", "18b", 0.0222, 0.4043, 0.254], ["O", "18b", 0.1158, 0.2298, 0.5386], ["O", "18b", 0.1399, 0.3739, 0.8983], ["O", "18b", 0.1954, 0.4246, 0.2883], ["O", "18b", 0.235, 0.4459, 0.6226]], "relaxed_in": "r²SCAN", "starting_structure": "a calculated one from the Alexandria database"}, "ground_state": {"method": "r²SCAN", "program": "dft", "energy_above_hull_meV_per_atom": 103, "magnetic_order": "ferrimagnetic", "kind_of_order_is_decided_in_this_method": false}, "notes_on_the_results": {"notes": ["In r²SCAN the gap is under 0.3 eV, so the crystal was relaxed again in PBEsol+U, with a U of 7 eV on Cu and 3.5 eV on Ru. These results are for that crystal, and the structure that is given is the one from which it began. The new cell is 9.4% larger, and its gap on the k-mesh is 0.10 eV. In PBEsol+U the least direct gap is only 0.10 eV, under our limit of 0.3 eV, below which the response to a field may not be converged. So the spectrum's numbers are only as calculated, and none but the number of lines counts as a value.", "The Born charges, as means over directions and each element's atoms, are 1.05 for Cu, 2.20 for Ru and −0.64 for O. A line's dipole needn't follow from the mean Born charges, since their principal values run from 0.94 to 3.58 for Ru and from −5.37 to 2.16 for O.", "The lowest frequency is too near zero to tell whether the crystal would distort, since for such a vibration a real one under 20 cm⁻¹ can't be told from an imaginary one.", "In PBEsol+U the crystal relaxed again to a volume 9% larger than the given structure's. So the given structure's own values may differ.", "The stiffness against its softest strain is too small, or too uncertain, to tell whether the structure is mechanically stable.", "The remaining notes are on the crystal's structure and ground state.", "The magnetic order is undecided, since the lowest states are too close to rank with confidence.", "In r²SCAN, a gap as narrow as this crystal's is often half the real one, or less."]}, "run_times": {"this_property": ["PBEsol+U single point (32 atoms, 25 k-points, spin-polarised): 16 s on 4 vCPUs (AMD EPYC).", "PBEsol+U single point, 2 runs (32 atoms, spin-polarised): 28 s (108 k-points) and 30 s (128 k-points) on 16 vCPUs (AMD EPYC).", "PBEsol+U relaxation (32 atoms, 108 k-points, spin-polarised, 10 steps): 1.8 min on 16 vCPUs (AMD EPYC).", "PBEsol+U single point with band energies, 2 runs (32 atoms, 108 k-points, spin-polarised): 41 s (bands at 11 k-points) and 52 s (bands at 28 k-points) on 16 vCPUs (AMD EPYC).", "PBEsol+U DFPT Γ-point phonons, permittivity and Born charges with their ground state (32 atoms, 108 k-points, further k-points of its own for the field's response, spin-polarised): 13 min on 32 vCPUs (AMD EPYC).", "Together these used 7.9 vCPU-hours."]}}